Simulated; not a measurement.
{"formula": "Ba2CuMo2F14", "space_group": "C2/c", "property": "effective masses", "method": {"name": "r²SCAN+U without spin–orbit coupling or phonons, as the bare bands' conductivity masses, averaged over each edge's carriers at 300 K", "program": "The DFT code and BoltzTraP2 26.3.1"}, "notes": ["A carrier's mass is the harmonic mean over directions.", "The distance to the next band is the least at one k-point, among the states within 0.1 eV of the edge.", "A density-of-states mass is that of one band with both spins which would hold as many carriers.", "The moments are held in their order, which a real crystal may have lost at 300 K. Another order, even of nearly the same energy, can halve or double a heavy mass.", "Values are capped at 50 mₑ. A heavier mass is only rough, and the interpolation's noise can make it far too light.", "These masses can depend strongly on the U, and with the same U two codes differed by a quarter in one of our tests. Real carriers in such a crystal may hop as small polarons, which are left out.", "Coordinates of k are in the reciprocal axes of the conventional cell.", "The remaining notes are on the crystal's structure and ground state.", "The gap in r²SCAN+U may be too narrow, but a U on Mo or W can also open a gap in a crystal that is really a metal.", "r²SCAN+U can choose the wrong magnetic order, or give one to a crystal that really has none."], "caution": "Some of these results are doubtful; see the notes after them.", "structure": {"cell": {"a": 14.283, "b": 5.253, "c": 15.427, "beta": 93.82}, "sites": [["Ba", "8f", 0.1823, 0.4318, 0.1236], ["Cu", "4a", 0, 0, 0], ["Mo", "8f", 0.1198, 0.4707, 0.374], ["F", "8f", 0.0061, 0.4337, 0.6591], ["F", "8f", 0.0614, 0.0752, 0.1044], ["F", "8f", 0.077, 0.3094, 0.486], ["F", "8f", 0.1365, 0.1732, 0.3062], ["F", "8f", 0.1415, 0.2252, 0.948], ["F", "8f", 0.1808, 0.3451, 0.7783], ["F", "8f", 0.2502, 0.0929, 0.5791]], "relaxed_in": "r²SCAN+U (U = 2.7 eV on Mo)", "starting_structure": "a calculated one from the Materials Project"}, "values": {"electron_mass_mₑ": "over 50", "electron_masses_by_direction_mₑ": {"along b": 21, "along a": "over 50", "normal to the ab plane": "over 50"}, "electron_density_of_states_mass_mₑ": 11, "effective_density_of_conduction_states_at_300_K_per_cm3": 9.1e+20, "conduction_bottom_at": "zone-boundary point k = (1, 0, 0)", "distance_to_the_next_conduction_band_of_its_spin_eV": 0.0, "distance_to_the_conduction_bottom_of_the_other_spin_eV": 1.32, "hole_mass_mₑ": "over 50", "hole_masses_by_direction_mₑ": {"at 11° from the normal to the bc plane": 48, "at 11° from c": "over 50", "along b": "over 50"}, "hole_density_of_states_mass_mₑ": 17, "effective_density_of_valence_states_at_300_K_per_cm3": 1.8e+21, "valence_top_at": "zone-boundary point k = (0.5, 0.5, 0)", "distance_to_the_next_valence_band_of_its_spin_eV": 0.0, "distance_to_the_valence_top_of_the_other_spin_eV": 0.61}, "ground_state": {"method": "r²SCAN+U", "program": "dft", "energy_above_hull_meV_per_atom": 49, "magnetic_order": "ferrimagnetic", "kind_of_order_is_decided_in_this_method": false}, "notes_on_the_results": {"notes": ["Electrons, whose edge lies at the zone-boundary point k = (1, 0, 0): 20.9 mₑ along b, 120 along a and 380 normal to the ab plane, with a harmonic mean of 51. Their density-of-states mass, that of one band with both spins which would hold as many carriers as all their valleys do, is 10.9 mₑ. At the edge's own wavevector, the next band of its spin lies 0.01 eV higher. Among the states within 0.1 eV of the edge, that vertical distance falls to zero. The other spin's edge lies about 1.32 eV higher.", "The valence band comes within 0.02 eV of its top at the zone-boundary point k = (1, 0, 0) too.", "Holes, whose edge lies at the zone-boundary point k = (0.5, 0.5, 0): 48.2 mₑ at 11° from the normal to the bc plane, 86 at 11° from c and 180 along b, with a harmonic mean of 79. Their band comes within 0.02 eV of that edge at the zone-boundary point k = (1, 0, 0), where the gap counts as direct. Their density-of-states mass, that of one band with both spins which would hold as many carriers as all their valleys do, is 17.3 mₑ. At the edge's own wavevector, the next band of its spin lies 0.05 eV lower. Among the states within 0.1 eV of the edge, that vertical distance falls to zero. The other spin's edge lies about 0.61 eV lower.", "HSE06 puts the conduction bottom at Γ, so the electrons' masses may differ from these.", "HSE06 puts the valence top at Γ, so the holes' masses may differ from these.", "The remaining notes are on the crystal's structure and ground state.", "The magnetic order is undecided, since the lowest states are too close to rank with confidence."], "on_the_method": {"known_error": "We have no test on magnets or on bands as narrow as its electrons' and holes', whose masses depend strongly on the functional and the U, and whose real carriers often hop as small polarons."}}, "run_times": {"this_property": ["r²SCAN+U single point with band energies, 6 runs (38 atoms, 80 k-points, spin-polarised): from 56 s (bands at 34 k-points) to 2.7 min (bands at 160 k-points) on 16 vCPUs (AMD EPYC), summing to 13 min.", "BoltzTraP2, band interpolation and Boltzmann transport (38 atoms, 16 bands, 83 irreducible k-points): 5 s on 4 vCPUs (AMD EPYC).", "Together these used 3.5 vCPU-hours."]}}